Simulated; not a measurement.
{"formula": "La7GeP5", "space_group": "Cmcm", "property": "orbital make-up of the electronic states", "method": {"name": "r²SCAN+rVV10, with Löwdin's projections of the states", "program": "our DFT code", "known_error": "In our tests on 61 crystals, our DFT code and VASP agreed within 0.05 eV on a centre and 1 point on a share nine times in ten, but another choice of orbitals often changes a share by 10 to 60% of itself, and typically moves a centre by 0.1 eV, or by 0.3 for an early metal's d and 0.7 for a metal's p."}, "notes": ["Our DFT code projects the states on free atoms' orbitals, made orthogonal by Löwdin's method, and our own script averages over energy, so counts and shares are approximate.", "A shell's centre is the mean energy of the middle 80% of its filled states, over all its element's atoms, and its marks are the means around their 10% and 90% points. Its count includes its share of the bonds, so a formally empty shell has one too.", "Energies are from the Fermi level, and states are counted down to −12 eV, or −17 for La 5d, Ge 4s, Ge 4p and P 3p. A shell may have gaps between its marks, so its centre is a mean and needn't be a level. Weight in a distant band can pull a mark far out, and the centre too.", "Densities of states are of both spins, and are converged to about 5%, except beside narrow peaks and in dips. Those at the Fermi level are averaged over about 0.1 eV, so beside a steep edge they take in its tail.", "The rest of the states lies in shells that aren't named, such as most elements' outer s, or in no orbital, as between the atoms. Most metals' empty p shells aren't projected on, so their neighbours' counts and shares take in part of that weight.", "The d shell of La is wide enough to take in part of the neighbours' states, so its weight in the filled states and at the Fermi level can be too high.", "The f shell of La is empty in the free atom, so its count is mixed in from other states, and its weight in the filled states and at the Fermi level depends much on the projection.", "The remaining notes are on the crystal's structure and ground state.", "r²SCAN+rVV10 can give a metal moments that are too large, or that the real one lacks, and can choose the wrong order."], "caution": "The crystal's structure or ground state is in some doubt; see the notes after the results.", "structure": {"cell": {"a": 4.272, "b": 14.004, "c": 25.162}, "sites": [["La", "4c", 0, 0.4556, 0.25], ["La", "8f", 0, 0.0879, 0.6062], ["La", "8f", 0, 0.1829, 0.1769], ["La", "8f", 0, 0.363, 0.5354], ["Ge", "4c", 0, 0.7982, 0.25], ["P", "4a", 0, 0, 0], ["P", "8f", 0, 0.2736, 0.0741], ["P", "8f", 0, 0.4533, 0.6448]], "relaxed_in": "r²SCAN+rVV10", "starting_structure": "a calculated one from the Alexandria database"}, "values": {"filled_shells": {"La 5d": {"electrons_per_atom": 2.0, "centre_eV": null, "lower_mark_eV": null, "upper_mark_eV": -0.6}, "La 4f": {"electrons_per_atom": 0.1, "centre_eV": -1.86, "lower_mark_eV": -5.0, "upper_mark_eV": -0.6}, "Ge 4s": {"electrons_per_atom": 1.4, "centre_eV": -7.51, "lower_mark_eV": -7.6, "upper_mark_eV": -7.1}, "Ge 4p": {"electrons_per_atom": 3.1, "centre_eV": -1.25, "lower_mark_eV": -2.3, "upper_mark_eV": -0.7}, "P 3p": {"electrons_per_atom": 3.8, "centre_eV": -2.32, "lower_mark_eV": -3.2, "upper_mark_eV": -1.6}}, "states_at_the_fermi_level_per_eV_per_atom": 0.24, "mean_states_per_eV_per_atom_in_ranges_from_the_fermi_level": {"−1.5 to 0 eV": 0.43, "−0.3 to 0 eV": 0.35, "0 to 0.3 eV": 0.32, "0 to 1.5 eV": 0.6}, "shares_at_the_fermi_level_percent": {"La 5d": 77, "P 3p": 6, "La 4f": 6, "Ge 4p": 4, "the rest": 6}, "states_at_the_fermi_level_per_eV_per_atom_of_its_element": {"La 5d": 0.35, "La 4f": 0.029, "Ge 4s": 0.005, "Ge 4p": 0.13, "P 3p": 0.041}}, "ground_state": {"method": "r²SCAN+rVV10", "program": "our DFT code", "energy_above_hull_meV_per_atom": 0, "magnetic_order": "ferromagnetic", "kind_of_order_is_decided_in_this_method": false}, "notes_on_the_results": {"notes": ["Part of La 5d lies far down, among the s bands, which pull its lower mark down to −7.7 eV, and can pull its centre too, which comes out at −2.41 eV, so neither is given as a value.", "Within 1.5 eV of the Fermi level the density of states, per eV and atom and averaged over about 0.1 eV, is highest (1.24) at −1.15 eV. It stays above half of that from −1.38 to −1.02 eV. Within 1.5 eV of the Fermi level it is lowest (0.10) at −0.75 eV.", "The remaining notes are on the crystal's structure and ground state.", "The magnetic order is undecided, since a rougher run with opposed spins, which are slight within the atomic spheres, ended near or below parallel spins and wasn't followed up."]}, "run_times": {"this_property": ["Our DFT code, r²SCAN+rVV10 single point with density of states (26 atoms, 243 k-points, 768-point k-mesh for the density of states, spin-polarised): 8.8 min on 16 vCPUs (AMD EPYC)."]}}